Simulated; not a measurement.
{"formula": "La4SnBi2Se", "space_group": "P2/m", "property": "orbital make-up of the electronic states", "method": {"name": "r²SCAN+rVV10, with Löwdin's projections of the states", "program": "our DFT code", "known_error": "In our tests on 61 crystals, our DFT code and VASP agreed within 0.05 eV on a centre and 1 point on a share nine times in ten, but another choice of orbitals often changes a share by 10 to 60% of itself, and typically moves a centre by 0.1 eV, or by 0.3 for an early metal's d and 0.7 for a metal's p."}, "notes": ["Our DFT code projects the states on free atoms' orbitals, made orthogonal by Löwdin's method, and our own script averages over energy, so counts and shares are approximate.", "A shell's centre is the mean energy of the middle 80% of its filled states, over all its element's atoms, and its marks are the means around their 10% and 90% points. Its count includes its share of the bonds, so a formally empty shell has one too.", "Energies are from the Fermi level, and states are counted down to −12 eV, or −17 for La 5d, Sn 5s, Sn 5p, Bi 6s, Bi 6p and Se 4p. A shell may have gaps between its marks, so its centre is a mean and needn't be a level. Weight in a distant band can pull a mark far out, and the centre too.", "Densities of states are of both spins, and are converged to about 5%, except beside narrow peaks and in dips. Those at the Fermi level are averaged over about 0.1 eV, so beside a steep edge they take in its tail.", "The rest of the states lies in shells that aren't named, such as most elements' outer s, or in no orbital, as between the atoms. Most metals' empty p shells aren't projected on, so their neighbours' counts and shares take in part of that weight.", "The d shell of La is wide enough to take in part of the neighbours' states, so its weight in the filled states and at the Fermi level can be too high.", "The f shell of La is empty in the free atom, so its count is mixed in from other states, and its weight in the filled states and at the Fermi level depends much on the projection.", "These states are calculated without spin–orbit coupling, which would split Bi 6p, Se 4p and Sn 5p."], "structure": {"cell": {"a": 7.929, "b": 4.59, "c": 7.963, "beta": 109.42}, "sites": [["La", "2m", 0.2528, 0, 0.759], ["La", "2n", 0.2497, 0.5, 0.2417], ["Sn", "1a", 0, 0, 0], ["Bi", "1f", 0, 0.5, 0.5], ["Bi", "1g", 0.5, 0, 0.5], ["Se", "1e", 0.5, 0.5, 0]], "relaxed_in": "r²SCAN+rVV10", "starting_structure": "a calculated one from the Alexandria database"}, "values": {"filled_shells": {"La 5d": {"electrons_per_atom": 2.0, "centre_eV": -2.03, "lower_mark_eV": null, "upper_mark_eV": -0.6}, "La 4f": {"electrons_per_atom": 0.1, "centre_eV": -1.33, "lower_mark_eV": -3.9, "upper_mark_eV": -0.3}, "Sn 5s": {"electrons_per_atom": 1.4, "centre_eV": -6.53, "lower_mark_eV": -6.7, "upper_mark_eV": -5.8}, "Sn 5p": {"electrons_per_atom": 3.0, "centre_eV": -1.0, "lower_mark_eV": -2.2, "upper_mark_eV": -0.4}, "Bi 6s": {"electrons_per_atom": 1.6, "centre_eV": -10.32, "lower_mark_eV": -10.5, "upper_mark_eV": -10.2}, "Bi 6p": {"electrons_per_atom": 3.7, "centre_eV": -1.81, "lower_mark_eV": -2.6, "upper_mark_eV": -1.0}, "Se 4p": {"electrons_per_atom": 4.6, "centre_eV": -3.71, "lower_mark_eV": -4.0, "upper_mark_eV": -2.8}}, "states_at_the_fermi_level_per_eV_per_atom": 0.13, "mean_states_per_eV_per_atom_in_ranges_from_the_fermi_level": {"−1.5 to 0 eV": 0.72, "−0.3 to 0 eV": 0.19, "0 to 0.3 eV": 0.16, "0 to 1.5 eV": 0.51}, "shares_at_the_fermi_level_percent": {"La 5d": 49, "Sn 5p": 21, "Bi 6p": 15, "La 4f": 10, "Se 4p": 1, "the rest": 3}, "states_at_the_fermi_level_per_eV_per_atom_of_its_element": {"La 5d": 0.12, "La 4f": 0.026, "Sn 5s": 0.001, "Sn 5p": 0.21, "Bi 6s": 0.0, "Bi 6p": 0.075, "Se 4p": 0.011}}, "ground_state": {"method": "r²SCAN+rVV10", "program": "our DFT code", "energy_above_hull_meV_per_atom": 27, "magnetic_order": "none"}, "notes_on_the_results": {"notes": ["Part of La 5d lies far down, among the s bands, which pull its lower mark down to −6.9 eV, so that isn't given as a value.", "Within 1.5 eV of the Fermi level the density of states, per eV and atom and averaged over about 0.1 eV, is highest (1.27) at the upper end of that range. Within 1.5 eV of the Fermi level it is lowest (0.12) at +0.05 eV."]}, "run_times": {"this_property": ["Our DFT code, r²SCAN+rVV10 single point with density of states (8 atoms, 200 k-points, 1,134-point k-mesh for the density of states): 51 s on 16 vCPUs (AMD EPYC)."]}}